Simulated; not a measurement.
{"formula": "SrZn3Sb3", "space_group": "R-3", "property": "Bader charges", "method": {"name": "r²SCAN+rVV10, with Bader's analysis of the density", "program": "our DFT code", "known_error": "In our tests on over 100 crystals, our DFT code's and VASP's mean charges of an element differed by 0.01 e in the median, and by about 0.3 e at most, in perchlorates, where our DFT code's match a calculation with all the electrons."}, "notes": ["A Bader charge is not an oxidation state: in a salt it's usually smaller, and in an alloy it also counts how the atoms share the space.", "Our own script averages the atoms' charges, and gives any maximum of the density on a bond between two like atoms of a non-metal or metalloid to those atoms.", "Electrons between the atoms, as in an electride, count as an atom's unless the density has a maximum there.", "The values leave out spin–orbit coupling."], "values": {"mean_charges_e": {"Sr": 1.41, "Zn": 0.31, "Sb": -0.78}, "mean_basin_volumes_Å3": {"Sr": 20.7, "Zn": 17.4, "Sb": 39.7}}, "structure": {"cell": {"a": 7.494, "c": 23.733}, "sites": [["Sr", "6c", 0, 0, 0.1661], ["Zn", "18f", 0.0011, 0.3463, 0.6297], ["Sb", "18f", 0.0013, 0.3202, 0.411]], "relaxed_in": "r²SCAN+rVV10", "starting_structure": "a calculated one from the Alexandria database"}, "ground_state": {"method": "r²SCAN+rVV10", "program": "our DFT code", "energy_above_hull_meV_per_atom": 71, "magnetic_order": "none"}, "run_times": {"this_property": ["Our DFT code, r²SCAN+rVV10 single point with Bader charges (14 atoms, 245 k-points): 27 s on 16 vCPUs (Intel Xeon)."]}}